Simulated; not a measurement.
{"formula": "Ag6Si2O7", "space_group": "C2/m", "property": "spin–orbit splittings at the band edges", "method": {"name": "r²SCAN with spin–orbit coupling", "program": "dft", "known_error": "In our tests on 11 semiconductors with no atom heavier than tellurium, r²SCAN's split-off energies were typically 5% under the measured ones (in Carrier and Wei, arXiv:cond-mat/0403409), while its gaps are usually too narrow, and its spin splittings have had only one test against measurement (Sakano et al., arXiv:1205.3005)."}, "notes": ["The bands, and so the gap, were made self-consistent with spin–orbit coupling, with no atom moved.", "The crystal has an inversion, which with time reversal keeps every level twofold, so no band's spins are split.", "The remaining notes are on the crystal's structure and ground state.", "r²SCAN puts Cu's and Ag's filled d levels too high, so such a compound's gap is typically 0.8 to 1.5 eV too narrow, and can close."], "structure": {"cell": {"a": 12.829, "b": 9.782, "c": 10.599, "beta": 105.9}, "sites": [["Ag", "4i", 0.4616, 0, 0.6298], ["Ag", "8j", 0.0065, 0.1529, 0.342], ["Ag", "8j", 0.0812, 0.3585, 0.1442], ["Ag", "8j", 0.1853, 0.1795, 0.8666], ["Ag", "8j", 0.2253, 0.3253, 0.6252], ["Si", "4i", 0.1052, 0, 0.1267], ["Si", "4i", 0.1997, 0, 0.6136], ["Si", "4i", 0.344, 0, 0.1244], ["O", "2a", 0, 0, 0], ["O", "4i", 0.2097, 0, 0.0651], ["O", "4i", 0.2482, 0, 0.7758], ["O", "4i", 0.2978, 0, 0.5423], ["O", "4i", 0.373, 0, 0.2842], ["O", "8j", 0.1103, 0.1363, 0.2144], ["O", "8j", 0.1131, 0.3613, 0.9307], ["O", "8j", 0.1253, 0.1367, 0.5665]], "relaxed_in": "r²SCAN", "starting_structure": "a measured one from the Crystallography Open Database"}, "values": {"r²SCAN_gap_without_the_coupling_eV": 0.51, "r²SCAN_gap_with_the_coupling_eV": 0.5, "valence_top_at": "Γ", "conduction_bottom_at": "Γ", "valence_spin_splitting_meV": 0, "valence_spin_splitting_coefficient_α_eV_Å": 0, "conduction_spin_splitting_meV": 0, "conduction_spin_splitting_coefficient_α_eV_Å": 0}, "ground_state": {"method": "r²SCAN", "program": "dft", "energy_above_hull_meV_per_atom": 23, "magnetic_order": "none"}, "notes_on_the_results": {"notes": ["Without the coupling, neither edge is a threefold level that lies clear of the other bands, so no split-off energy is given."]}, "run_times": {"this_property": ["r²SCAN+SOC single point with band energies (45 atoms, 30 k-points, with a search for the band edges over many further k-points): 1.8 min on 16 vCPUs (AMD EPYC)."]}}